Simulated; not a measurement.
{"formula": "AcCrO4", "space_group": "I4_1/amd", "property": "orbital make-up of the electronic states", "method": {"name": "r²SCAN+U (U = 1 eV on Cr), with Löwdin's projections of the states", "program": "our DFT code", "known_error": "In our tests on eleven compounds of Cr to Ni, VASP's U, which acts on other orbitals than our DFT code's, gave the d states 1 to 9 points more of the valence edge, in one made the lowest empty state another band's, and moved the d states' centre up by up to 0.4 eV and the anion's p down by up to 0.6 in the five where those were compared, while another choice of orbitals often changes a share by 10 to 60% of itself."}, "notes": ["Our DFT code projects the states on free atoms' orbitals, made orthogonal by Löwdin's method, and our own script averages over energy, so counts and shares are approximate.", "A shell's centre is the mean energy of the middle 80% of its filled states, over all its element's atoms, and its marks are the means around their 10% and 90% points. Its count includes its share of the bonds, so a formally empty shell has one too.", "What a shell has below the lowest energy that is counted, as in the 2s bands of N, O and F, is left out, so its count can be short.", "Energies are from the valence-band top, and states are counted down to −12 eV. A shell may have gaps between its marks, so its centre is a mean and needn't be a level. Weight in a distant band can pull a mark far out, and the centre too.", "The U lowers the filled states of the shell that it acts on and raises the empty ones, so these figures depend on its size.", "The shares of the highest filled and the lowest empty state are means over any states that are degenerate with them. Those within 0.3 eV can differ, since a flatter band nearby can outweigh that state.", "The rest of the states lies in shells that aren't named, such as most elements' outer s, or in no orbital, as between the atoms. Most metals' empty p shells aren't projected on, so their neighbours' counts and shares take in part of that weight.", "The d shell of Ac is wide enough to take in part of the neighbours' states, so its weight in the filled states can be too high.", "The f shell of Ac is empty in the free atom, so its count is mixed in from other states, and its weight in the filled states depends much on the projection.", "The values leave out spin–orbit coupling.", "The remaining notes are on the crystal's structure and ground state.", "r²SCAN+U can choose the wrong magnetic order, or give one to a crystal that really has none."], "caution": "The crystal's structure or ground state is in some doubt; see the notes after the results.", "values": {"filled_shells": {"Cr 3d": {"electrons_per_atom": 3.9, "centre_eV": -4.91, "lower_mark_eV": -5.8, "upper_mark_eV": -1.5}, "Ac 6d": {"electrons_per_atom": 1.0, "centre_eV": -4.45, "lower_mark_eV": -5.8, "upper_mark_eV": -2.6}, "Ac 5f": {"electrons_per_atom": 0.4, "centre_eV": -3.74, "lower_mark_eV": -5.3, "upper_mark_eV": -2.0}, "O 2p": {"electrons_per_atom": 4.7, "centre_eV": -3.91, "lower_mark_eV": -5.6, "upper_mark_eV": -2.4}}, "shares_within_0.3_eV_of_the_valence_band_top_percent": {"O 2p": 46, "Cr 3d": 45, "Ac 6d": 4, "Ac 5f": 2, "the rest": 3}, "shares_within_0.3_eV_of_the_conduction_band_bottom_percent": {"Cr 3d": 58, "O 2p": 33, "Ac 6d": 3, "Ac 5f": 1, "the rest": 5}, "shares_of_the_highest_filled_state_percent": {"O 2p": 51, "Cr 3d": 44, "Ac 6d": 1, "Ac 5f": 1, "the rest": 3}, "shares_of_the_lowest_empty_state_percent": {"Cr 3d": 62, "O 2p": 29, "Ac 6d": 3, "Ac 5f": 2, "the rest": 5}}, "structure": {"origin_choice": 2, "cell": {"a": 7.609, "c": 6.675}, "sites": [["Cr", "4a", 0, 0.75, 0.125], ["Ac", "4b", 0, 0.25, 0.375], ["O", "16h", 0, 0.0786, 0.7112]], "relaxed_in": "r²SCAN+U (U = 1 eV on Cr)", "starting_structure": "a calculated one from the Open Quantum Materials Database"}, "ground_state": {"method": "r²SCAN+U", "program": "our DFT code", "energy_above_hull_meV_per_atom": 34, "magnetic_order": "antiferromagnetic"}, "notes_on_the_results": {"notes": ["The remaining notes are on the crystal's structure and ground state.", "The crystal lies 34 meV per atom above another structure of this formula, one built by analogy with a form of LaCrO₄, in space group P2_1/c.", "The electrons with a U may settle in several states, and this is the lowest that a search found in this cell.", "In our tests on oxides of tetravalent or pentavalent Cr, so narrow a gap in r²SCAN with a U was typically a quarter of HSE06's. So it may be several times too narrow, though the only one that we could set against measurement was too wide."]}, "run_times": {"this_property": ["Our DFT code, r²SCAN+U single point with density of states (12 atoms, 6×6×6 k-mesh, 11×11×11 k-mesh for the density of states, spin-polarised): 40 s on 16 vCPUs (AMD EPYC)."]}}